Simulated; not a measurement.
{"formula": "MgMn2S4", "space_group": "I4_1/amd", "property": "relaxed structure and formation energy", "method": {"name": "r²SCAN", "program": "dft", "known_error": "On compounds other than oxides and halides in our tests, it missed measured formation enthalpies by 0.06 eV per atom and volumes by 1.6% on average. Its competing phases and elements may have used any of our builds. Put on one zero, their energies agreed within 0.13 meV per atom in nine of ten, but about one magnetic run in fifty ended in another state."}, "notes": ["The hull is built from a list of measured and predicted phases of these elements, in the same method. Most of those were relaxed by a learned potential and then loosely by DFT, which in a few left the potential's cell as it was.", "In our tests the cohesive energies of 22 transition metals missed by 0.4 eV per atom on average, and a compound carries its elements' errors in proportion.", "The formation energy is relative to hcp Mg, antiferromagnetic δ-Mn (lower in r²SCAN than its usual form) and orthorhombic S₈.", "r²SCAN can choose the wrong magnetic order, or give one to a crystal that really has none."], "caution": "Some of these results are doubtful; see the notes after them.", "structure": {"origin_choice": 2, "cell": {"a": 6.927, "c": 11.432}, "sites": [["Mg", "4a", 0, 0.75, 0.125], ["Mn", "8d", 0, 0, 0.5], ["S", "16h", 0, 0.0196, 0.2624]], "relaxed_in": "r²SCAN", "before_relaxation": {"source": "a calculated one from the Materials Project", "space_group": "I4_1/amd", "origin_choice": 2, "cell": {"a": 7.17, "c": 10.711}, "sites": [["Mg", "4a", 0, 0.75, 0.125], ["Mn", "8d", 0, 0, 0.5], ["S", "16h", 0, 0.0216, 0.2639]]}}, "values": {"formation_energy_eV_per_atom": -1.087, "energy_above_hull_meV_per_atom": 47, "cohesive_energy_eV_per_atom": 3.94, "band_gap_eV": 0.23, "gap_is_direct": false, "least_direct_gap_eV": 0.32, "density_g_per_cm3": 3.18, "volume_Å3_per_atom": 19.59, "magnetic_order": "antiferromagnetic", "kind_of_order_is_decided_in_this_method": true, "net_moment_μB_per_formula_unit": 0.0, "dimensions_of_bonding": 3, "is_polar": false, "nearest_neighbours_Å": {"Mn–S": 2.36, "Mg–S": 2.44}, "neighbours": {"Mg": "4 S at 2.44 Å [MgS₄ tetrahedron, angles 100 to 114°]", "Mn": "6 S (4 at 2.36 and 2 at 2.72 Å) [MnS₆ octahedron, uneven bonds, angles 84 to 96°]", "S": "3 Mn (2 at 2.36 and 1 at 2.72 Å) and 1 Mg at 2.44 Å"}, "shortest_distances_of_other_pairs_Å": {"Mn–Mn": 3.46}, "lowest_mixture_of_other_formulas": [{"formula": "MnS2", "space_group": "P-3m1", "share_of_atoms": 0.429, "formation_energy_eV_per_atom": -0.782, "structure_is_by_analogy": true}, {"formula": "MgS", "space_group": "Fm-3m", "share_of_atoms": 0.286, "formation_energy_eV_per_atom": -1.677, "structure_is_from": "the Materials Project"}, {"formula": "MnS", "space_group": "F-43m", "share_of_atoms": 0.286, "formation_energy_eV_per_atom": -1.12, "structure_is_from": "the Materials Project"}], "energy_above_that_mixture_meV_per_atom": 47}, "notes_on_the_results": {"notes": ["DFT reaches this structure both by itself and after a learned potential has taken the relaxation's first steps. No distortion of lower symmetry was looked for, except any that an order of spins or orbitals brings, so the crystal may be unstable against one.", "Through its 4 S, Mg shares corners with 12 Mn. Through its 6 S, Mn shares edges with 6 Mn, and corners with 6 Mg.", "The MnS in the mixture lies 45 meV per atom below its usual form, which is in space group Fm-3m (COD 9008675).", "Another structure of this formula, one from the Materials Project in space group Imma, lies 5 meV per atom below the crystal, which counts as a tie, and its volume is about 4% smaller.", "In rougher runs, whose k-points may differ, another magnetic order lies only 3.9 meV per Mn above the one that is given, and has a gap in r²SCAN that is about 0.6 eV wider.", "In its magnetic order, a distortion strains the crystal by up to 0.8% and shifts atoms by up to 0.01 Å, which is averaged out in the structure that is given.", "The band gap is indirect, from a point near k = (0.34, 0.29, 0.42) to a point near k = (0.5, 0.5, 0.44). At their nearest, the two edges' k-points lie 0.25 Å⁻¹ apart. The least direct gap lies at a point near k = (0.47, 0.47, 0.5). Here k is in the reciprocal axes of the conventional cell.", "Calculated moments can open a gap as narrow as this crystal's in one that is really a metal, as r²SCAN's do in TaSe₂, though a real gap may also be wider."]}, "run_times": {"relaxation_and_ground_state": ["The learned potential PET-OMat, first guess at the structure, which DFT may not use (14 atoms): 10 s on 4 vCPUs (Intel Xeon).", "r²SCAN single point, 16 runs (spin-polarised): from 8 s (14 atoms, 32 k-points) to 54 s (28 atoms, 64 k-points, light settings) on 4 vCPUs, summing to 6.9 min.", "r²SCAN relaxation, 4 runs (spin-polarised): from 24 s (14 atoms, 75 k-points, 2 steps) to 1.9 min (28 atoms, 36 k-points, 5 steps) on 4 vCPUs (Intel Xeon), summing to 3.6 min.", "r²SCAN relaxation, 2 runs (14 atoms, 75 k-points, spin-polarised): 7 s (6 steps) and 17 s (4 steps) on 16 vCPUs.", "r²SCAN single point with band energies (14 atoms, 128 k-points, bands at 147 k-points, spin-polarised): 3.4 min on 4 vCPUs (Intel Xeon Platinum 8259CL).", "r²SCAN single point with band energies (14 atoms, 128 k-points, bands at 73 k-points, spin-polarised): 3 s on one H100 GPU.", "r²SCAN single point with band energies (14 atoms, 128 k-points, bands at 90 k-points, spin-polarised): 18 s on 16 vCPUs (Intel Xeon).", "Together these used 67 vCPU-minutes and 3 s of an H100."]}}